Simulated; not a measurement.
{"material": "amorphous Sc₀.₆Ca₀.₄O₁.₃ on GaN", "family": "amorphous insulators on GaN and silicon carbide", "design": {"channel": "GaN", "host": "Sc", "guest": "Ca", "share": 0.4, "nitrogen": 0}, "what": "one cell of amorphous Sc₀.₆Ca₀.₄O₁.₃", "formula": "Ca19Sc28O61", "method": "Quenched from the melt with the learned potential PET-MAD, which also gave the vibrations, and relaxed with its cell in r²SCAN (our DFT code). The gap with vibrations is from one snapshot, so its difference from the gap at rest is noisy. A gap is at Γ. It passes over one filled level for every 20 anions, and up to as many empty ones that are spread over fewer than ten atoms. Our DFT code is version 0.2.0, and VASP is version 6.6.1, in our patched build r10. PET-MAD gives forces in two ways, as the gradient of its energy and by a quicker direct prediction, which needn't agree with it. This cell was quenched with the gradient, and the glasses in the method's own check against measurements with the direct forces. The optical permittivity is from r²SCAN in VASP.", "check_against_measurements": {"summary": "Barriers for holes were compared with 18 photoemission values from three groups, mostly of simple oxides on GaN. A change of insulator within one group's values was 0.63 eV off, against 1.03 eV for predicting no change, but among the metal oxides alone it was hardly better than predicting no change. Barriers for electrons failed the same check (1.6 eV off, no better than no change), and oxynitrides, the interface's own dipole and the other properties are unchecked.", "properties": {"barrier for holes": {"bar": "missed, with an error in a change of 0.63 eV, where 0.5 was allowed and predicting no change gives 1.03", "least_change_taken_as_resolved": "0.65 eV"}}, "failed": {"barrier for electrons": "an error in a change of 1.63 eV, against a bar of 0.50 and 1.60 for predicting no change"}}, "known_limit": "Against 12 measured cases on GaN and SiC, ten of this method's conduction edges were within about 0.8 eV, as often high as low. MgO's was about 3 eV too low, and that of an oxide of Al and Ti 1.5 eV too high. So a change in the barrier for electrons between insulators was no better than predicting none.", "caveats": ["By our own rule, a cell is partly crystallised if its cations' strongest Bragg peak is over half a perfect crystal's. Glassy ones have 0.15 to 0.4 of it, and some lie between.", "The hybrid's gaps of these glasses can miss those of real films by about 2 eV either way. Silica's is 9.9 eV against a measured 8.9 (Afanas'ev and Stesmans, 2000), and MgO's barriers on GaN are 2.3 eV for holes and 0.1 for electrons, against a measured 1.2 and 2.8 (Supardan and colleagues, 2019)."], "quench_ps": 13.8, "partly_crystallised": false, "density_g_cm3": 3.242, "optical_permittivity_zz": 3.639, "gap_ev": {"r2scan": 4.125, "hse06": 5.167, "dielectric_dependent_pbe0": 6.134, "dielectric_dependent_pbe0_with_vibrations": 5.809}, "cations": {"Ca": {"anions_around": 5.579, "median_bond_angstrom": 2.358}, "Sc": {"anions_around": 5.214, "median_bond_angstrom": 2.073}}, "largest_force_left_ev_angstrom": 0.024, "structure_from_learned_potential": {"lattice_angstrom": [[11.546, 0.0, 0.0], [0.0, 11.546, 0.0], [0.0, 0.0, 11.546]], "sites_fractional": [["Ca", 0.0166, 0.3183, 0.148], ["O", 0.4255, 0.2666, 0.9944], ["O", 0.9501, 0.9263, 0.516], ["Ca", 0.8459, 0.2791, 0.491], ["Sc", 0.2986, 0.842, 0.4995], ["O", 0.213, 0.1508, 0.115], ["O", 0.867, 0.4411, 0.1028], ["Sc", 0.497, 0.48, 0.2876], ["O", 0.3092, 0.7016, 0.3941], ["O", 0.1989, 0.232, 0.4472], ["O", 0.7418, 0.7765, 0.4926], ["O", 0.8332, 0.1076, 0.3835], ["O", 0.4188, 0.3347, 0.2235], ["O", 0.7172, 0.6272, 0.9858], ["Sc", 0.7858, 0.9422, 0.4397], ["Ca", 0.5315, 0.6151, 0.0509], ["Sc", 0.2842, 0.3026, 0.1054], ["O", 0.2072, 0.9775, 0.5815], ["Ca", 0.1917, 0.144, 0.903], ["Sc", 0.4038, 0.6004, 0.5027], ["O", 0.4063, 0.435, 0.4411], ["Ca", 0.425, 0.9732, 0.7286], ["Sc", 0.8768, 0.497, 0.7166], ["Sc", 0.6737, 0.1502, 0.3129], ["Sc", 0.6374, 0.921, 0.1611], ["Sc", 0.927, 0.2039, 0.7567], ["O", 0.8489, 0.8317, 0.2929], ["Sc", 0.7093, 0.0411, 0.7117], ["O", 0.7637, 0.9556, 0.0464], ["O", 0.2771, 0.7098, 0.909], ["O", 0.0418, 0.6495, 0.275], ["O", 0.9394, 0.371, 0.3276], ["Ca", 0.03, 0.0924, 0.4122], ["Ca", 0.5268, 0.2846, 0.5234], ["O", 0.4321, 0.1097, 0.5812], ["Sc", 0.4207, 0.7537, 0.2698], ["O", 0.6868, 0.3252, 0.3647], ["O", 0.0728, 0.5737, 0.007], ["O", 0.8148, 0.5774, 0.3276], ["Sc", 0.1357, 0.6061, 0.6199], ["Ca", 0.1096, 0.3409, 0.6194], ["O", 0.0182, 0.6811, 0.5088], ["Ca", 0.9388, 0.9564, 0.1611], ["Ca", 0.9084, 0.9422, 0.8893], ["Sc", 0.7867, 0.4262, 0.2612], ["Sc", 0.5097, 0.0009, 0.455], ["O", 0.5446, 0.3549, 0.7132], ["Ca", 0.9191, 0.6537, 0.1122], ["O", 0.0004, 0.1684, 0.5971], ["O", 0.0137, 0.5993, 0.7537], ["Sc", 0.3737, 0.6525, 0.7788], ["Sc", 0.3674, 0.8421, 0.9704], ["Ca", 0.0869, 0.737, 0.8922], ["O", 0.8052, 0.1239, 0.8588], ["Sc", 0.6053, 0.5179, 0.7504], ["O", 0.992, 0.3606, 0.7911], ["O", 0.0332, 0.078, 0.8111], ["O", 0.6438, 0.9682, 0.3284], ["O", 0.1858, 0.406, 0.2173], ["O", 0.5972, 0.7563, 0.2053], ["O", 0.524, 0.9024, 0.0331], ["O", 0.4026, 0.586, 0.1937], ["O", 0.749, 0.4208, 0.8194], ["O", 0.3263, 0.9948, 0.9028], ["O", 0.9808, 0.8248, 0.0272], ["O", 0.622, 0.4535, 0.1502], ["O", 0.3801, 0.9207, 0.3543], ["O", 0.6734, 0.2858, 0.9833], ["O", 0.6599, 0.9903, 0.5586], ["O", 0.0856, 0.9366, 0.3023], ["Sc", 0.741, 0.4573, 0.9943], ["O", 0.1982, 0.3468, 0.9576], ["Sc", 0.6616, 0.2637, 0.8028], ["Sc", 0.2702, 0.1415, 0.5782], ["Sc", 0.0497, 0.9839, 0.6567], ["O", 0.2775, 0.7017, 0.6233], ["O", 0.5733, 0.0967, 0.8006], ["Sc", 0.7031, 0.7059, 0.3452], ["Sc", 0.5474, 0.2933, 0.1107], ["O", 0.4505, 0.8634, 0.5669], ["O", 0.2302, 0.5003, 0.7459], ["O", 0.0156, 0.8507, 0.7497], ["O", 0.7453, 0.6158, 0.6962], ["O", 0.9105, 0.1534, 0.1144], ["O", 0.48, 0.5361, 0.8733], ["O", 0.7562, 0.8823, 0.763], ["Ca", 0.6125, 0.7722, 0.6335], ["Ca", 0.3656, 0.364, 0.8206], ["O", 0.2493, 0.2287, 0.7208], ["O", 0.5257, 0.1564, 0.3843], ["Sc", 0.9899, 0.5287, 0.4048], ["O", 0.6203, 0.1293, 0.1419], ["Ca", 0.8837, 0.7578, 0.6406], ["O", 0.1572, 0.4835, 0.4833], ["Ca", 0.2015, 0.6122, 0.1581], ["Ca", 0.4871, 0.0829, 0.9717], ["Sc", 0.7698, 0.1364, 0.03], ["Ca", 0.2529, 0.9824, 0.2152], ["O", 0.4965, 0.6066, 0.6468], ["O", 0.7619, 0.2142, 0.6629], ["O", 0.5403, 0.6272, 0.3903], ["O", 0.3154, 0.8092, 0.1386], ["Ca", 0.664, 0.8088, 0.9144], ["Sc", 0.1078, 0.4698, 0.8754], ["O", 0.4824, 0.7934, 0.822], ["Sc", 0.2499, 0.3786, 0.3739], ["Sc", 0.0049, 0.7947, 0.3698], ["O", 0.9296, 0.4451, 0.5627]]}, "structure_after_r2scan": {"lattice_angstrom": [[11.52, -0.019, -0.322], [-0.019, 11.524, -0.059], [-0.322, -0.059, 11.57]], "sites_fractional": [["Ca", 0.0154, 0.3181, 0.1523], ["O", 0.4198, 0.2539, 0.9894], ["O", 0.9484, 0.9283, 0.5145], ["Ca", 0.8414, 0.2811, 0.4922], ["Sc", 0.2931, 0.8396, 0.4929], ["O", 0.21, 0.1491, 0.1136], ["O", 0.8673, 0.4418, 0.1045], ["Sc", 0.4983, 0.4754, 0.2869], ["O", 0.3045, 0.6978, 0.3833], ["O", 0.1906, 0.2305, 0.4507], ["O", 0.7452, 0.7783, 0.4935], ["O", 0.8237, 0.1102, 0.3838], ["O", 0.4298, 0.3319, 0.2143], ["O", 0.7238, 0.6348, 0.9943], ["Sc", 0.7789, 0.9454, 0.4393], ["Ca", 0.5343, 0.6218, 0.0558], ["Sc", 0.2855, 0.2997, 0.1071], ["O", 0.211, 0.9744, 0.5884], ["Ca", 0.2039, 0.1457, 0.9024], ["Sc", 0.3999, 0.5986, 0.4982], ["O", 0.4033, 0.432, 0.4362], ["Ca", 0.4198, 0.9694, 0.7255], ["Sc", 0.8787, 0.4981, 0.7186], ["Sc", 0.6612, 0.152, 0.311], ["Sc", 0.657, 0.9026, 0.1689], ["Sc", 0.9291, 0.2062, 0.7566], ["O", 0.8314, 0.8384, 0.2843], ["Sc", 0.7083, 0.0417, 0.712], ["O", 0.766, 0.9586, 0.0431], ["O", 0.2811, 0.7088, 0.8985], ["O", 0.0324, 0.6512, 0.278], ["O", 0.9404, 0.3679, 0.3307], ["Ca", 0.0215, 0.095, 0.4126], ["Ca", 0.524, 0.2832, 0.5253], ["O", 0.4321, 0.1094, 0.5798], ["Sc", 0.4195, 0.7543, 0.2686], ["O", 0.6812, 0.3291, 0.3583], ["O", 0.0773, 0.5772, 0.0104], ["O", 0.813, 0.5712, 0.3367], ["Sc", 0.1356, 0.6066, 0.6236], ["Ca", 0.1106, 0.3415, 0.6236], ["O", 0.0161, 0.6844, 0.5104], ["Ca", 0.9388, 0.9566, 0.1607], ["Ca", 0.9151, 0.9491, 0.8888], ["Sc", 0.786, 0.4233, 0.2591], ["Sc", 0.5034, 0.0012, 0.4532], ["O", 0.5424, 0.3552, 0.7132], ["Ca", 0.9199, 0.6537, 0.1032], ["O", 0.9972, 0.1695, 0.5981], ["O", 0.0156, 0.6042, 0.756], ["Sc", 0.3788, 0.6532, 0.7744], ["Sc", 0.3723, 0.8403, 0.9686], ["Ca", 0.0911, 0.741, 0.8982], ["O", 0.8101, 0.1289, 0.8592], ["Sc", 0.6071, 0.5185, 0.7494], ["O", 0.9954, 0.3639, 0.7912], ["O", 0.0377, 0.0824, 0.812], ["O", 0.6315, 0.9692, 0.3247], ["O", 0.1888, 0.4032, 0.2192], ["O", 0.595, 0.7476, 0.2126], ["O", 0.5341, 0.8892, 0.0376], ["O", 0.4039, 0.5848, 0.1915], ["O", 0.7531, 0.4231, 0.8213], ["O", 0.3315, 0.9921, 0.9013], ["O", 0.9843, 0.8285, 0.0281], ["O", 0.6241, 0.4585, 0.1463], ["O", 0.3705, 0.9189, 0.3535], ["O", 0.6732, 0.2883, 0.9784], ["O", 0.6586, 0.989, 0.5559], ["O", 0.0811, 0.9329, 0.3093], ["Sc", 0.7376, 0.4619, 0.9949], ["O", 0.2054, 0.3508, 0.9563], ["Sc", 0.6651, 0.2648, 0.8009], ["Sc", 0.2698, 0.1396, 0.5789], ["Sc", 0.0527, 0.9863, 0.6582], ["O", 0.2795, 0.6991, 0.6155], ["O", 0.5763, 0.0923, 0.8014], ["Sc", 0.6985, 0.6959, 0.3525], ["Sc", 0.549, 0.2967, 0.1], ["O", 0.4483, 0.8612, 0.5627], ["O", 0.2303, 0.4981, 0.7441], ["O", 0.0206, 0.8556, 0.7532], ["O", 0.7463, 0.6166, 0.6961], ["O", 0.9139, 0.152, 0.1201], ["O", 0.4904, 0.5378, 0.8735], ["O", 0.7597, 0.8837, 0.7622], ["Ca", 0.6142, 0.7713, 0.6283], ["Ca", 0.369, 0.3639, 0.8225], ["O", 0.2527, 0.2267, 0.7212], ["O", 0.5179, 0.1572, 0.3847], ["Sc", 0.9846, 0.5301, 0.4087], ["O", 0.6245, 0.1379, 0.1376], ["Ca", 0.8865, 0.7581, 0.6437], ["O", 0.1553, 0.4847, 0.4866], ["Ca", 0.1993, 0.6089, 0.1751], ["Ca", 0.4982, 0.0742, 0.9732], ["Sc", 0.7713, 0.1372, 0.0302], ["Ca", 0.243, 0.9777, 0.2109], ["O", 0.4961, 0.6063, 0.6451], ["O", 0.7582, 0.2161, 0.6603], ["O", 0.5391, 0.6258, 0.3967], ["O", 0.3155, 0.8102, 0.1333], ["Ca", 0.6693, 0.8113, 0.9119], ["Sc", 0.1146, 0.4752, 0.8773], ["O", 0.484, 0.795, 0.8186], ["Sc", 0.2402, 0.3778, 0.3816], ["Sc", 0.9929, 0.7958, 0.3718], ["O", 0.9302, 0.4485, 0.565]]}, "run_times": ["r²SCAN and HSE06 on the channel's crystal in our DFT code (4 atoms): 11 s on 16 vCPUs (Intel Xeon).", "melt and quench of the insulator on the channel with PET-MAD, 10 runs (292 atoms): 1,396 to 2,724 s each on 16 vCPUs (AMD EPYC).", "r²SCAN relaxation of the stack in our DFT code, 10 runs (382 atoms): 433 to 1,124 s each on 16 vCPUs (Intel Xeon).", "melt, quench and vibrations of the glass with PET-MAD, on its energy's gradient, 6 runs (108 atoms): 2,335 to 2,747 s each on 4 vCPUs (Intel Xeon).", "r²SCAN relaxation of the glass in our DFT code, 6 runs (108 atoms): 137 to 503 s each on 16 vCPUs (AMD EPYC, Intel Xeon).", "levels of the glass in our DFT code, once with HSE06 and twice with dielectric-dependent PBE0, 6 runs (108 atoms): 348 to 653 s each on 16 vCPUs (AMD EPYC, Intel Xeon)."]}